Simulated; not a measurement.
{"formula": "DyHg", "space_group": "Pm-3m", "property": "optical response and colour of a metal", "method": {"name": "r²SCAN", "program": "our DFT code", "known_error": "In our tests on 21 metals, its reflectance near 633 nm missed the measured one by 4 percentage points in the median, but by 19 to 28 in copper, TiN and AuAl₂, and in an earlier test by 38 in VN."}, "notes": ["The spectrum is that of independent particles, without local fields or spin–orbit coupling. The free electrons' damping isn't calculated, but taken as 0.1 eV. The transitions between bands are smeared by 0.1 eV, and their lifetimes, which would smooth peaks and dips, are left out.", "A reflectance is a flat surface's at normal incidence, and the colour is that of its mirror reflection in daylight. They and ε are means over polarisations. The film is free-standing and has that mean ε, and the sunlight is AM1.5G. The sphere is far smaller than the wavelength, and a value for a range is a mean over photon energy. The dip is the lowest clear local minimum from 390 to 750 nm, and its place is only rough.", "The 4f electrons of Dy are held in the core, so every transition from or to them is missing.", "The lowest plasmon is taken as the first energy at which ε₁ rises through zero with an ε₂ under 2, or under 5 if that zero is sharp. The strongest peak of energy loss can lie far higher.", "The remaining notes are on the crystal's structure and ground state.", "Dy is calculated as trivalent, with its 4f electrons held in the core, so their moment and levels are left out. Its PAW file is pslibrary's, regenerated with an added f projector that was set by agreement with VASP.", "The ground state's values with spin–orbit coupling are our DFT code's without it, plus the changes that VASP finds in r²SCAN, since our DFT code can't add it with our PAW files that hold 4f electrons in the core."], "values": {"unscreened_plasma_energy_of_free_electrons_eV": 4.76, "lowest_plasmon_eV": 7.35, "interband_onset_eV": null, "reflectance_percent": {"450 nm": 53, "550 nm": 49, "633 nm": 48, "650 nm": 48}, "permittivity_at_633_nm": {"ε1": 2.0, "ε2": 16}, "dip_in_reflectance": {"wavelength_nm": 630, "reflectance_percent": 48}, "interband_ε2": {"0.5 eV": 21, "0.75 eV": 14, "1 eV": 15, "1.25 eV": 19, "1.5 eV": 20, "2 eV": 16, "3 eV": 13, "5 eV": 5.9}, "colour_CIELAB": {"L*": 75, "a*": 1, "b*": -3, "C*": 3}, "sunlight_absorbed_by_an_opaque_piece_percent": 45, "daylight_through_a_10_nm_film_percent": 27, "absorption_of_a_small_sphere_in_water_um2_per_um3": {"400 to 700 nm": 16, "700 to 1350 nm": 7.3}, "mean_interband_ε2_from_800_to_2500_nm": 17}, "structure": {"cell": {"a": 3.689}, "sites": [["Dy", "1a", 0, 0, 0], ["Hg", "1b", 0.5, 0.5, 0.5]], "relaxed_in": "r²SCAN", "starting_structure": "a measured one from the Crystallography Open Database"}, "ground_state": {"method": "r²SCAN", "program": "our DFT code", "energy_above_hull_meV_per_atom": 0, "magnetic_order_without_4f_moments": "none"}, "notes_on_the_results": {"notes": ["The mean ε₁ first rises through zero at 1.09 eV, but with an ε₂ of 18 that is too damped to count as a plasmon. The lowest zero that is sharp, or has little loss, is the plasmon at 7.35 eV.", "Up to 8 eV, the mean ε₂ of the transitions between bands has local peaks of 21 at 1.4 eV and 7.0 at 6.1 eV. It is already over 1 at 0.3 eV, the lowest energy that is looked at, so no onset is given. A clear window, in which it stays under 1 just above the plasmon, is looked for only where the plasmon lies under 5 eV.", "Between 0.5 and 5 eV, a small sphere of it in water absorbs with its most prominent peak at 4.44 eV, where its cross-section for each volume is 97 μm² per μm³ and ε is −2.2 + 4.5i. The sphere's plasmon needs ε₁ near −3.5 and a small ε₂."]}, "run_times": {"this_property": ["Our DFT code, r²SCAN single point with independent-particle optics (2 atoms, 1,372 k-points, 20 empty bands): 13 s on 4 vCPUs (AMD EPYC)."]}}